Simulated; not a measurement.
{"formula": "YSbTe", "space_group": "P4/nmm", "property": "orbital make-up of the electronic states", "method": {"name": "r²SCAN+rVV10, with Löwdin's projections of the states", "program": "our DFT code", "known_error": "In our tests on 61 crystals, our DFT code and VASP agreed within 0.05 eV on a centre and 1 point on a share nine times in ten, but another choice of orbitals often changes a share by 10 to 60% of itself, and typically moves a centre by 0.1 eV, or by 0.3 for an early metal's d and 0.7 for a metal's p."}, "notes": ["Our DFT code projects the states on free atoms' orbitals, made orthogonal by Löwdin's method, and our own script averages over energy, so counts and shares are approximate.", "A shell's centre is the mean energy of the middle 80% of its filled states, over all its element's atoms, and its marks are the means around their 10% and 90% points. Its count includes its share of the bonds, so a formally empty shell has one too.", "Energies are from the Fermi level, and states are counted down to −17 eV. A shell may have gaps between its marks, so its centre is a mean and needn't be a level. Weight in a distant band can pull a mark far out, and the centre too.", "Densities of states are of both spins, and are converged to about 5%, except beside narrow peaks and in dips. Those at the Fermi level are averaged over about 0.1 eV, so beside a steep edge they take in its tail.", "The rest of the states lies in shells that aren't named, such as most elements' outer s, or in no orbital, as between the atoms. Most metals' empty p shells aren't projected on, so their neighbours' counts and shares take in part of that weight.", "The d shell of Y is wide enough to take in part of the neighbours' states, so its weight in the filled states and at the Fermi level can be too high.", "These states are calculated without spin–orbit coupling, which would split Sb 5p and Te 5p."], "values": {"filled_shells": {"Y 4d": {"electrons_per_atom": 2.0, "centre_eV": null, "lower_mark_eV": null, "upper_mark_eV": -0.7}, "Sb 5s": {"electrons_per_atom": 1.7, "centre_eV": -9.18, "lower_mark_eV": -11.6, "upper_mark_eV": -3.9}, "Sb 5p": {"electrons_per_atom": 3.4, "centre_eV": null, "lower_mark_eV": null, "upper_mark_eV": -0.7}, "Te 5s": {"electrons_per_atom": 1.7, "centre_eV": -10.76, "lower_mark_eV": -11.4, "upper_mark_eV": -9.6}, "Te 5p": {"electrons_per_atom": 4.5, "centre_eV": -2.36, "lower_mark_eV": -4.1, "upper_mark_eV": -0.7}}, "states_at_the_fermi_level_per_eV_per_atom": 0.17, "mean_states_per_eV_per_atom_in_ranges_from_the_fermi_level": {"−1.5 to 0 eV": 0.64, "−0.3 to 0 eV": 0.45, "0 to 0.3 eV": 0.045, "0 to 1.5 eV": 0.13}, "shares_at_the_fermi_level_percent": {"Te 5p": 43, "Sb 5p": 33, "Y 4d": 17, "Sb 5s": 3, "Te 5s": 1, "the rest": 4}, "states_at_the_fermi_level_per_eV_per_atom_of_its_element": {"Y 4d": 0.085, "Sb 5s": 0.017, "Sb 5p": 0.17, "Te 5s": 0.004, "Te 5p": 0.22}}, "structure": {"origin_choice": 2, "cell": {"a": 4.249, "c": 9.282}, "sites": [["Y", "2c", 0.25, 0.25, 0.2767], ["Sb", "2a", 0.75, 0.25, 0], ["Te", "2c", 0.25, 0.25, 0.6234]], "relaxed_in": "r²SCAN+rVV10", "starting_structure": "a calculated one from the Alexandria database"}, "ground_state": {"method": "r²SCAN+rVV10", "program": "our DFT code", "energy_above_hull_meV_per_atom": 0, "magnetic_order": "none"}, "notes_on_the_results": {"notes": ["Part of Y 4d lies far down, among the s bands, which pull its lower mark down to −8.9 eV, and can pull its centre too, which comes out at −2.62 eV, so neither is given as a value.", "Part of Sb 5p lies far down, among the s bands, which pull its lower mark down to −7.2 eV, and can pull its centre too, which comes out at −2.88 eV, so neither is given as a value.", "Within 1.5 eV of the Fermi level the density of states, per eV and atom and averaged over about 0.1 eV, is highest (0.91) at −1.15 eV. Within 1.5 eV of the Fermi level it is lowest (0.044) at +0.15 eV.", "The remaining notes are on the crystal's structure and ground state.", "Spin–orbit coupling takes the ground state's density of states at the Fermi level from 0.17 to 0.13 per eV per atom."]}, "run_times": {"this_property": ["Our DFT code, r²SCAN+rVV10 single point with density of states (6 atoms, 196 k-points, 1,792-point k-mesh for the density of states): 10 s on 16 vCPUs (AMD EPYC)."]}}